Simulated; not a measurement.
{"series": "Core levels of the compounds MEt3, as free molecules", "what_changes": "the central atom M", "about": "These values are gathered from the members' own records, and the series may have further members that aren't given here. A pair of members is compared in the methods that have both. The methods disagree on it if two put it in opposite orders, each by more than any stated margin, and it's otherwise too close to tell if one is within that margin. Signs are counted likewise. A percentage is null where the mean size is within the margin. Agreement between methods doesn't show that they're right.", "quantities": [{"quantity": "C 1s binding energy from the vacuum level, in eV", "methods_and_checks": ["Plane-wave PAW DFT in VASP 6.6.1, as the difference of total energies with and without a core hole, corrected on a surface for the hole's periodic images. Each functional takes the same structure, which r²SCAN+rVV10 in our DFT code relaxed, mostly from a learned potential's proposal. Each element's binding energies are tied to one measured line, so the functionals' agreement on their size shows little, and it's their changes between members that test them. The runs have a frozen core, and on our test molecules r²SCAN's 2p shifts of Al, Si, P and S were on average 6 to 7% larger than all-electron PySCF's, by up to 0.6 eV, and some metals' were off by as large a share or more. A small shift whose initial- and final-state parts nearly cancel can be off by a larger one. A member with unlike atoms of an element gives the sort that its note names. Unless the quantity names an element, that atom can be of another element from one member to the next, as the one that binds comes first. Outside metals each face has its own zero, its vacuum level, so a change of binding energy between faces includes that of their potentials, and spectra wouldn't show it as it stands. Members can differ in their site and coverage, and their own records have the known errors."], "members": [{"member": "BEt3", "note": "1s of C bonded to 3 H and C", "r²SCAN": 290.32, "HSE06": 290.34, "RPBE": 290.28, "PBEsol": 290.35}, {"member": "AlEt3", "note": "1s of C bonded to 3 H and C; its sort is unchecked against measurements", "r²SCAN": 290.35, "HSE06": 290.35, "RPBE": 290.3, "PBEsol": 290.37}, {"member": "PEt3", "note": "1s of C bonded to 3 H and C", "r²SCAN": 290.49, "HSE06": 290.5, "RPBE": 290.43, "PBEsol": 290.5}, {"member": "GaEt3", "note": "1s of C bonded to 3 H and C; its sort is unchecked against measurements", "r²SCAN": 290.32, "HSE06": 290.33, "RPBE": 290.27, "PBEsol": 290.34}, {"member": "AsEt3", "note": "1s of C bonded to 3 H and C; its sort is unchecked against measurements", "r²SCAN": 290.46, "HSE06": 290.47, "RPBE": 290.41, "PBEsol": 290.48}, {"member": "InEt3", "note": "1s of C bonded to 3 H and C; its sort is unchecked against measurements", "r²SCAN": 290.26, "HSE06": 290.27, "RPBE": 290.21, "PBEsol": 290.28}, {"member": "SbEt3", "note": "1s of C bonded to 3 H and C; its sort is unchecked against measurements", "r²SCAN": 290.4, "HSE06": 290.4, "RPBE": 290.33, "PBEsol": 290.43}], "agreement": {"margin": 0.1, "all methods": {"on_each_member's_sign": {"agree": 7, "disagree": 0}, "on_each_pair's_order": {"agree": 9, "disagree": 0, "too_close_to_tell": 12}}, "HSE06 against r²SCAN": {"on_each_member's_sign": {"agree": 7, "disagree": 0}, "on_each_pair's_order": {"agree": 9, "disagree": 0, "too_close_to_tell": 12}, "mean_difference": 0.00857, "mean_absolute_difference_as_percent_of_the_mean_size": 0.0, "mean_absolute_difference_in_changes_between_members_as_percent_of_their_mean_size": 7.6}, "RPBE against r²SCAN": {"on_each_member's_sign": {"agree": 7, "disagree": 0}, "on_each_pair's_order": {"agree": 9, "disagree": 0, "too_close_to_tell": 12}, "mean_difference": -0.0529, "mean_absolute_difference_as_percent_of_the_mean_size": 0.0, "mean_absolute_difference_in_changes_between_members_as_percent_of_their_mean_size": 10.5}, "PBEsol against r²SCAN": {"on_each_member's_sign": {"agree": 7, "disagree": 0}, "on_each_pair's_order": {"agree": 9, "disagree": 0, "too_close_to_tell": 12}, "mean_difference": 0.0214, "mean_absolute_difference_as_percent_of_the_mean_size": 0.0, "mean_absolute_difference_in_changes_between_members_as_percent_of_their_mean_size": 7.6}}}]}